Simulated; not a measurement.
{"formula": "Tl2AuSn3S8", "space_group": "R3m", "property": "band gap", "method": {"name": "HSE06, without phonons or spin–orbit coupling", "program": "dft", "known_error": "In our tests HSE06 and r²SCAN disagreed on which magnets are half-metals, as on Co₂MnSi and Co₂FeSi, and we have no test of one spin's gap against measurement."}, "notes": ["HSE06 exaggerates a metal's splitting of the spins, and can make a half-metal of one that really has no such gap, or no moments.", "The calculation keeps the crystal's symmetry, so it could miss a gap that needs orbitals or charges to order, or atoms to pair."], "caution": "The crystal's structure or ground state is in some doubt; see the notes after the results.", "values": {"band_gap_eV": 0.0, "gap_of_one_spin_eV": 1.78, "sizes_of_the_largest_moments_within_atomic_spheres_μB": {"Au": 0.22, "S": 0.15}}, "structure": {"cell": {"a": 7.42, "c": 24.322}, "sites": [["Tl", "3a", 0, 0, 0], ["Tl", "3a", 0, 0, 0.3435], ["Au", "3a", 0, 0, 0.5366], ["Sn", "9b", 0.167, 0.833, 0.8135], ["S", "3a", 0, 0, 0.2076], ["S", "3a", 0, 0, 0.7532], ["S", "9b", 0.164, 0.836, 0.0909], ["S", "9b", 0.1819, 0.8181, 0.5458]], "relaxed_in": "r²SCAN+rVV10", "starting_structure": "a calculated one from the Alexandria database"}, "ground_state": {"method": "r²SCAN+rVV10", "program": "dft", "energy_above_hull_meV_per_atom": 115, "band_gap_eV": 0.0, "band_gap_with_spin_orbit_eV": 0.0, "magnetic_order": "ferromagnetic", "kind_of_order_is_decided_in_this_method": false}, "notes_on_the_results": {"notes": ["It is a half-metal in HSE06: the majority spin has a gap of 1.78 eV, with the Fermi level about 0.2 eV above the gap's lower edge.", "In r²SCAN+rVV10 it isn't a half-metal.", "The remaining notes are on the crystal's structure and ground state.", "The magnetic order is undecided, since the lowest states are too close to rank with confidence. DFT often gives a metal weak moments that the real one lacks, so this one's may not be real.", "The ground state's Fermi level lies about 0.2 eV below a gap of about 1.0 eV, with 1 hole between them for every 14 atoms."]}, "run_times": {"this_property": ["HSE06 single point with band energies (14 atoms, 50 k-points, bands at 8 k-points, spin-polarised): 3.9 min on 16 vCPUs (Intel Xeon)."]}}